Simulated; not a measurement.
{"formula": "BaBiNbO6", "space_group": "P-31c", "property": "Seebeck coefficient against doping and temperature", "of": {"carriers": "holes"}, "method": {"name": "Boltzmann equation at a constant relaxation time, on r²SCAN's bands with spin–orbit coupling", "program": "The DFT code and BoltzTraP2 26.3.1", "known_error": "In our only tests with gaps over 1 eV in r²SCAN, on three oxides and TiCoSb, whose gaps reach 2.2 eV, it fell short of all 14 measured coefficients, typically by a third. Our checks add no k-points between the lines that a note describes, so a value can occasionally be off by several times what they show, above all where many bands cross near an edge, as in a supercell."}, "notes": ["Each mass is that of one parabolic band with as many holes and the same conductivity or Seebeck coefficient.", "The values without an axis are for grains of all orientations side by side.", "While one sign of carrier conducts, the coefficient depends on how the relaxation time changes with energy, and not on its length. The second set of values has scattering in proportion to the density of states, which in doped crystals missed measurements by more, nearly always falling short, and sometimes had the wrong sign.", "Doping only moves the Fermi level in the static crystal's bands, which is crude at 10²¹ per cm³. Phonon drag and polarons are left out, and whether the crystal can be so doped or so heated isn't calculated.", "The remaining notes are on the crystal's structure and ground state.", "The gap in r²SCAN is typically 20 to 30% too narrow, by our tests."], "caution": "Some of these results are doubtful; see the notes after them.", "structure": {"cell": {"a": 5.521, "c": 11.337}, "sites": [["Ba", "2b", 0, 0, 0], ["Bi", "2c", "1/3", "2/3", 0.25], ["Nb", "2d", "2/3", "1/3", 0.25], ["O", "12i", 0.0138, 0.3982, 0.6489]], "relaxed_in": "r²SCAN", "starting_structure": "a calculated one from the Alexandria database"}, "values": {"net_doping_per_cm3": [1e+18, 1e+19, 1e+20, 1e+21], "seebeck_coefficient_microvolt_per_K": {"300 K": [815, 616, 419, 229], "600 K": [893, 695, 496, 299], "900 K": [915, 717, 519, 320]}, "seebeck_coefficient_with_scattering_by_density_of_states_microvolt_per_K": {"300 K": [750, 552, 356, null], "600 K": [888, 689, 492, 300], "900 K": [905, 719, 520, 322]}, "seebeck_coefficient_by_axis_microvolt_per_K": {"a": {"300 K": [819, 621, 424, 236], "600 K": [903, 704, 506, 309], "900 K": [922, 725, 527, 328]}, "c": {"300 K": [808, 610, 412, 221], "600 K": [879, 680, 482, null], "900 K": [null, null, null, null]}}, "conductivity_over_relaxation_time_1e18_per_ohm_m_s": {"300 K": [0.0024, 0.024, 0.24, 2.2], "600 K": [0.0018, 0.018, 0.18, 1.7], "900 K": [0.0016, 0.016, 0.16, 1.5]}, "conductivity_over_relaxation_time_by_axis_1e18_per_ohm_m_s": {"a": {"300 K": [0.002, 0.02, 0.2, 1.8], "600 K": [0.0016, 0.016, 0.16, 1.5], "900 K": [0.0014, 0.014, 0.14, 1.4]}, "c": {"300 K": [0.0033, 0.033, 0.32, 2.9], "600 K": [0.0022, 0.022, 0.21, null], "900 K": [null, null, null, null]}}, "fermi_level_below_the_valence_band_top_eV": {"300 K": [-0.18, -0.13, -0.07, 0.0], "600 K": [-0.43, -0.31, -0.19, -0.07], "900 K": [-0.68, -0.5, -0.33, -0.14]}, "conductivity_mass_in_electron_masses": {"300 K": [12, 12, 12, 13], "600 K": [16, 16, 16, 16], "900 K": [18, 18, 18, 18]}, "seebeck_mass_in_electron_masses": {"300 K": [12, 12, 12, 12], "600 K": [11, 11, 11, 11], "900 K": [8.8, 8.8, 8.8, 8.6]}, "highest_power_factor_over_relaxation_time_1e10_W_per_m_K2_s": {"300 K": 11, "600 K": 15, "900 K": 16}, "doping_at_that_power_factor_per_cm3": {"300 K": 1e+21, "600 K": 1e+21, "900 K": 1e+21}, "seebeck_coefficient_at_that_power_factor_microvolt_per_K": {"300 K": 229, "600 K": 299, "900 K": 320}, "gap_of_these_bands_eV": 1.97}, "ground_state": {"method": "r²SCAN", "program": "dft", "energy_above_hull_meV_per_atom": 62, "magnetic_order": "none"}, "notes_on_the_results": {"notes": ["The holes are so heavy that they may hop rather than move in bands, which the calculation assumes.", "The bands have a gap of 1.97 eV, against a gap of 1.96 eV without spin–orbit coupling.", "Within 0.3 eV of their top, the valence bands have maxima at a point near k = (0.67, −0.33, 0.47) (2 valleys), at Γ (one valley, 0.01 eV lower), at M (3 valleys, 0.03 eV lower), at a point near k = (0.42, −0.2, 0.19) (one valley, 0.07 eV lower) and further off at other points. Here k is in the reciprocal axes of the conventional cell. Valleys with a barrier of under 15 meV between them count as one. Where two bands cross, the interpolation can make the crossing look like a valley.", "The sums count the calculated bands' states within 1.2 eV of the band edges, with BoltzTraP2's limit on the Fermi function's argument (fd._FD_XMAX) set to 60. For the second set, our script finds the mean squared velocity at each energy in bins of 0.005 meV, on up to eight randomly shifted k-meshes.", "BoltzTraP2 interpolated the bands from 157 k-points that symmetry leaves distinct, and misses further points near the edges by about 3 meV. The crystal's lattice planes lie up to 11.3 Å apart, so each k-point near a band edge was put on a line of 16 across the zone, at right angles to those planes. As a check, the sums were repeated with lines of half as many, and with a Fourier series that is smoother from one line to the next, each time with other random shifts. That changes the given tables of Seebeck coefficients and conductivities by 5% or less, with a coefficient's size taken as at least 86 μV/K and at most 500. Any that it changes by over 5%, or doesn't give, is null, as is an axis's coefficient wherever its conductivity is. So is any mass or power factor that rests on one, or itself changes by over 10%, or whose best doping isn't settled.", "At 900 K and light doping, the undoped crystal's own electrons and holes shrink the second set's values. Those values then hang on the gap.", "The highest power factor is sought among the dopings of 10¹⁷ to 10²¹ per cm³ that give the coefficient the carriers' own sign, and leave the Fermi level within 0.5 eV of the gap. At 300, 600 and 900 K it is still rising at one of those limits."]}, "run_times": {"this_property": ["r²SCAN+SOC single point with band energies, 2 runs (18 atoms, 32 k-points): 17 s (bands at 28 k-points) and 32 s (bands at 54 k-points) on 16 vCPUs (Intel Xeon).", "r²SCAN+SOC single point with band energies (18 atoms, 32 k-points, bands at 117 k-points): 39 s on 16 vCPUs (Intel Xeon).", "BoltzTraP2, band interpolation and Boltzmann transport, 3 runs (18 atoms, 18 bands): from 18 s (81 irreducible k-points) to 23 s (157 irreducible k-points) on 4 vCPUs (AMD EPYC), summing to 62 s.", "BoltzTraP2, band interpolation and search for valleys (18 atoms, 18 bands, 46 irreducible k-points): 2 s on 4 vCPUs (Intel Xeon).", "Together these used 28 vCPU-minutes."]}}